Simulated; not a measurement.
{"formula": "CsK2TlCl4", "space_group": "P2/m", "property": "band gap", "method": {"name": "HSE06, without phonons or spin–orbit coupling, but for the values that name the coupling", "program": "dft", "known_error": "In our tests on ten halides of Tl or Pb, HSE06 without spin–orbit coupling missed the measured gap by 0.3 eV on average, either way."}, "notes": ["The change that spin–orbit coupling makes to the gap is from HSE06 made self-consistent with it.", "In our tests on five halides of Tl or Pb, HSE06's gap with the coupling was 0.4 to 1.0 eV narrower than the measured one.", "Coordinates of k are in the reciprocal axes of the conventional cell."], "structure": {"cell": {"a": 7.825, "b": 4.514, "c": 7.988, "beta": 108.98}, "sites": [["Cs", "1a", 0, 0, 0], ["K", "1f", 0, 0.5, 0.5], ["K", "1g", 0.5, 0, 0.5], ["Tl", "1e", 0.5, 0.5, 0], ["Cl", "2m", 0.2548, 0, 0.7343], ["Cl", "2n", 0.2686, 0.5, 0.2736]], "relaxed_in": "r²SCAN+rVV10", "starting_structure": "a calculated one from the Alexandria database"}, "values": {"band_gap_eV": 5.04, "gap_type": "indirect", "valence_top_at": "zone-boundary point k = (0, 0, 0.5)", "conduction_bottom_at": "zone-boundary point k = (0.5, 0, 0)", "least_direct_gap_eV": 5.14, "least_direct_gap_at": "zone-boundary point k = (0.5, 0, 0)", "band_gap_with_spin_orbit_eV": 4.8, "least_direct_gap_with_spin_orbit_eV": 4.89}, "ground_state": {"method": "r²SCAN+rVV10", "program": "dft", "energy_above_hull_meV_per_atom": 32, "band_gap_eV": 4.39, "band_gap_with_spin_orbit_eV": 4.14, "magnetic_order": "none"}, "run_times": {"this_property": ["HSE06 single point with band energies, 2 runs (8 atoms): 5 s (18 k-points, bands at 2 k-points) and 6 s (16 k-points, bands at 4 k-points) on 16 vCPUs (AMD EPYC).", "HSE06+SOC single point with band energies (8 atoms, 18 k-points, bands at 2 k-points): 48 s on 16 vCPUs (Intel Xeon).", "Together these used 16 vCPU-minutes."]}}